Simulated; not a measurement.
{"formula": "FeRhAl2", "space_group": "I4/mmm", "property": "plasma frequency and Fermi velocity", "method": {"name": "r²SCAN", "program": "The DFT code and BoltzTraP2 26.3.1", "known_error": "In our tests on 28 metals, its plasma frequencies missed the measured ones by 13% in the median and were mostly too high, most of all in the magnets Fe and FeSn, at 1.7 and 2.6 times the measured."}, "notes": ["BoltzTraP2 interpolated the bands from 195 irreducible k-points. The sums over the Fermi surface are at 300 K, without spin–orbit coupling. The plasma frequency is Drude's, unscreened. All electrons are taken to have one mean free path λ, which isn't calculated. Correlations that make electrons heavier are left out.", "These are the figures of the magnetic order that is given, and can change much with that order.", "The remaining notes are on the crystal's structure and ground state.", "r²SCAN puts the magnetic metals Cr, Fe and Co too low in energy beside many of their compounds, so one that has been made can seem unstable, most of all where that element is among its competing phases.", "r²SCAN can give a metal moments that are too large, or that the real one lacks, and can choose the wrong order."], "values": {"plasma_frequency_eV": 3.79, "rms_fermi_velocity_1e5_m_per_s": 5.61, "resistivity_times_mean_free_path_1e-16_ohm_m2": 21.1, "lowest_plasma_frequency_eV": 3.58, "highest_plasma_frequency_eV": 3.88, "resistivity_times_mean_free_path_along_best_axis_1e-16_ohm_m2": 20.3, "resistivity_times_mean_free_path_along_worst_axis_1e-16_ohm_m2": 23.1}, "structure": {"cell": {"a": 4.042, "c": 6.346}, "sites": [["Fe", "2a", 0, 0, 0], ["Rh", "2b", 0, 0, 0.5], ["Al", "4d", 0, 0.5, 0.25]], "relaxed_in": "r²SCAN", "starting_structure": "a calculated one from the Materials Project"}, "ground_state": {"method": "r²SCAN", "program": "dft", "energy_above_hull_meV_per_atom": 30, "magnetic_order": "antiferromagnetic"}, "notes_on_the_results": {"notes": ["The plasma frequency is 3.88 eV in the ab plane and 3.58 along c, with a root mean square of 3.79. On their own k-mesh, these sums have 0.23 states per eV and atom at the Fermi level.", "The resistivity times λ is 20.3 × 10⁻¹⁶ Ω m² in the ab plane and 23.1 along c, with a harmonic mean of 21.1.", "The remaining notes are on the crystal's structure and ground state.", "The crystal's relaxation began in space group Fm-3m with 4 atoms in the primitive cell, and didn't keep that symmetry."]}, "run_times": {"this_property": ["r²SCAN single point with band energies, 3 runs (8 atoms, 810 k-points, spin-polarised): from 7 s (bands at 75 k-points) to 13 s (bands at 320 k-points) on 16 vCPUs (AMD EPYC), summing to 27 s.", "BoltzTraP2, band interpolation and Boltzmann transport, 2 runs (8 atoms, 10 bands): 8 s (75 irreducible k-points) and 9 s (195 irreducible k-points) on 4 vCPUs (AMD EPYC).", "Together these used 8.3 vCPU-minutes."]}}